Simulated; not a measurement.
{"formula": "LuMoO4", "space_group": "C2/c", "property": "Raman spectrum", "method": {"name": "harmonic modes at Γ, from force constants by displacements in r²SCAN+U", "program": "The DFT code, with our own scripts for the modes and their symmetries", "known_error": "In our tests on 11 magnets with a gap, ten of them with a U, half of 62 measured Raman lines were met within 1.2%, and nine in ten within 3.8%."}, "notes": ["Only a few kinds of bond are examined in naming a mode's motion, so it may also stretch others.", "The magnetic order has less symmetry than the atoms, and the modes are averaged over its domains, so any splitting that it causes is left out.", "Scattering by magnons is left out.", "The remaining notes are on the crystal's structure and ground state.", "The gap in r²SCAN+U may be too narrow, but a U on Mo or W can also open a gap in a crystal that is really a metal.", "r²SCAN+U can choose the wrong magnetic order, or give one to a crystal that really has none.", "A U can give moments to a compound with one d electron that really has none, as it does the metal SrVO₃, and VO₂, whose ions really pair."], "caution": "The crystal's structure or ground state is in some doubt; see the notes after the results.", "values": {"lines_allowed_by_symmetry": 18, "strongest_line_cm-1": null, "strongest_line_percent_of_area": null, "strongest_line_efficiency_1e-9_per_cm_per_sr": null, "total_efficiency_1e-9_per_cm_per_sr": null, "lines": [{"frequency_cm-1": 111, "symmetry": "Bg", "kinetic_energy_and_motion": "Lu 91%"}, {"frequency_cm-1": 119, "symmetry": "Bg", "kinetic_energy_and_motion": "Lu 84%, Mo 16%"}, {"frequency_cm-1": 124, "symmetry": "Ag", "kinetic_energy_and_motion": "Lu 83%"}, {"frequency_cm-1": 200, "symmetry": "Bg", "kinetic_energy_and_motion": "Mo 72%, Lu 16%; shifts MoO₄ groups"}, {"frequency_cm-1": 206, "symmetry": "Ag", "kinetic_energy_and_motion": "Mo 56%, O 30%; shifts MoO₄ groups"}, {"frequency_cm-1": 230, "symmetry": "Bg", "kinetic_energy_and_motion": "Mo 59%, O 35%; shifts MoO₄ groups"}, {"frequency_cm-1": 240, "symmetry": "Ag", "kinetic_energy_and_motion": "O 99%; turns MoO₄ groups"}, {"frequency_cm-1": 312, "symmetry": "Ag", "kinetic_energy_and_motion": "O 86%; bends MoO₄ groups"}, {"frequency_cm-1": 325, "symmetry": "Bg", "kinetic_energy_and_motion": "O 90%"}, {"frequency_cm-1": 360, "symmetry": "Ag", "kinetic_energy_and_motion": "O 98%; bends MoO₄ groups"}, {"frequency_cm-1": 386, "symmetry": "Bg", "kinetic_energy_and_motion": "O 82%, Mo 16%; turns MoO₄ groups"}, {"frequency_cm-1": 400, "symmetry": "Bg", "kinetic_energy_and_motion": "O 97%; bends MoO₄ groups"}, {"frequency_cm-1": 452, "symmetry": "Bg", "kinetic_energy_and_motion": "O 99%; stretches Lu–O"}, {"frequency_cm-1": 468, "symmetry": "Ag", "kinetic_energy_and_motion": "O 99%; bends MoO₄ groups"}, {"frequency_cm-1": 645, "symmetry": "Bg", "kinetic_energy_and_motion": "O 95%; stretches Mo–O antisymmetrically"}, {"frequency_cm-1": 657, "symmetry": "Ag", "kinetic_energy_and_motion": "O 91%; stretches Mo–O antisymmetrically"}, {"frequency_cm-1": 725, "symmetry": "Bg", "kinetic_energy_and_motion": "O 86%; stretches Mo–O antisymmetrically"}, {"frequency_cm-1": 808, "symmetry": "Ag", "kinetic_energy_and_motion": "O 96%; stretches Mo–O"}], "optical_modes_by_where_symmetry_allows_them": {"Raman": "8Ag + 10Bg", "infrared": "7Au + 8Bu"}}, "structure": {"cell": {"a": 6.89, "b": 10.843, "c": 5.028, "beta": 131.41}, "sites": [["Lu", "4e", 0, 0.1317, 0.25], ["Mo", "4e", 0, 0.6018, 0.25], ["O", "8f", 0.1508, 0.2924, 0.6428], ["O", "8f", 0.2458, 0.4664, 0.2129]], "relaxed_in": "r²SCAN+U (U = 2.7 eV on Mo)", "starting_structure": "a calculated one from the Alexandria database"}, "ground_state": {"method": "r²SCAN+U", "program": "dft", "energy_above_hull_meV_per_atom": 0, "magnetic_order": "antiferromagnetic"}, "notes_on_the_results": {"notes": ["The lines' areas aren't calculated. The DFT code gives a magnet's only in a GGA, and in PBEsol without a U this one has no gap, or almost none.", "A separate calculation of its harmonic spectrum, by frozen waves, found no imaginary mode at its own wavevectors.", "The remaining notes are on the crystal's structure and ground state.", "A U works against bonds between atoms of Mo or W, and favours moments in their place. In this crystal, atoms of Mo or W have moments, and their polyhedra share edges or faces. Not all such neighbours really bond. But if these do, their moments, their couplings and the gap may be false, and a form with shorter bonds may be more stable. An oxide may also seem much more stable than it is: of 36 with such moments, the U lowered the energy above the hull in 28, and by over 100 meV per atom in 11."]}, "run_times": {"this_property": ["r²SCAN+U finite-difference Γ-point phonons with their ground state (24 atoms, 90 k-points, spin-polarised): 44 min on 16 vCPUs (Intel Xeon).", "PBEsol single point (24 atoms, 40 k-points, spin-polarised): 23 s on 16 vCPUs (Intel Xeon).", "Together these used 12 vCPU-hours."]}}